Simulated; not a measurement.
{"formula": "Cs2S2", "space_group": "Immm", "property": "orbital make-up of the electronic states", "method": {"name": "r²SCAN+rVV10, with Löwdin's projections of the states", "program": "our DFT code", "known_error": "In our tests on 61 crystals, our DFT code and VASP agreed within 0.05 eV on a centre and 1 point on a share nine times in ten, but another choice of orbitals often changes a share by 10 to 60% of itself, and typically moves a centre by 0.1 eV, or by 0.3 for an early metal's d and 0.7 for a metal's p."}, "notes": ["Our DFT code projects the states on free atoms' orbitals, made orthogonal by Löwdin's method, and our own script averages over energy, so counts and shares are approximate.", "A shell's centre is the mean energy of the middle 80% of its filled states, over all its element's atoms, and its marks are the means around their 10% and 90% points. Its count includes its share of the bonds, so a formally empty shell has one too.", "Energies are from the valence-band top, and states are counted down to −17 eV. A shell may have gaps between its marks, so its centre is a mean and needn't be a level. Weight in a distant band can pull a mark far out, and the centre too.", "The shares of the highest filled and the lowest empty state are means over any states that are degenerate with them. Those within 0.3 eV can differ, since a flatter band nearby can outweigh that state.", "The empty d shell of Cs isn't projected on, so the other atoms' shares take in part of that weight.", "These states are calculated without spin–orbit coupling, which would split Cs 5p.", "The remaining notes are on the crystal's structure and ground state.", "A real form can lie above another if it is made at high pressure or temperature. DFT can also misrank two forms, as r²SCAN puts rutile above anatase, and hcp Co above bcc.", "The gap in r²SCAN+rVV10 is typically 20 to 30% too narrow, by our tests."], "caution": "Some of these results are doubtful; see the notes after them.", "values": {"filled_shells": {"Cs 5p": {"electrons_per_atom": 6.0, "centre_eV": -8.62, "lower_mark_eV": -8.9, "upper_mark_eV": -8.4}, "S 3p": {"electrons_per_atom": 4.9, "centre_eV": -2.19, "lower_mark_eV": -5.6, "upper_mark_eV": -0.4}}, "shares_within_0.3_eV_of_the_valence_band_top_percent": {"S 3p": 94, "the rest": 6}, "shares_within_0.3_eV_of_the_conduction_band_bottom_percent": {"S 3p": 35, "the rest": 65}, "shares_of_the_highest_filled_state_percent": {"S 3p": 95, "the rest": 5}, "shares_of_the_lowest_empty_state_percent": {"S 3p": 30, "the rest": 70}}, "structure": {"cell": {"a": 5.091, "b": 7.387, "c": 8.821}, "sites": [["Cs", "4i", 0, 0, 0.2615], ["S", "4g", 0, 0.3571, 0]], "relaxed_in": "r²SCAN+rVV10", "starting_structure": "a measured one from the Crystallography Open Database"}, "ground_state": {"method": "r²SCAN+rVV10", "program": "our DFT code", "energy_above_hull_meV_per_atom": 12, "magnetic_order": "none"}, "notes_on_the_results": {"notes": ["The highest energy at which Cs 5p holds most of the states is −8.32 eV, and the next band begins 4.20 eV above that.", "The rest of the states lies in shells that aren't named, such as most elements' outer s, or in no orbital, as between the atoms. At the conduction-band bottom it is so large that the named shells are a poor description. Most metals' empty p shells aren't projected on, so their neighbours' counts and shares take in part of that weight.", "The remaining notes are on the crystal's structure and ground state.", "Its volume ends 6% smaller and its cell's c ends 8% shorter than in the measured structure from which it began, which is beyond the usual error.", "The crystal lies 12 meV per atom above another structure of this formula, one built by analogy with a form of CsTe, in space group Pbam."]}, "run_times": {"this_property": ["Our DFT code, r²SCAN+rVV10 single point with density of states (4 atoms, 6×6×6 k-mesh, 13×13×13 k-mesh for the density of states): 11 s on 16 vCPUs (AMD EPYC)."]}}